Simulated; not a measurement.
{"material": "amorphous Cu₆₆Ni₁₉P₁₅", "family": "amorphous metals", "design": {"base": "Cu", "second": "Ni", "second_percent": 19, "third": "P", "third_percent": 15, "fourth": null, "fourth_percent": 0}, "nominal_atomic_percent": {"Cu": 66.0, "Ni": 19.0, "P": 15.0}, "method": "One cell of this glass, which learned potentials quenched from the melt and DFT then relaxed. One cell's values scatter about the glass's. So fast a quench leaves more disorder than a real glass has, and the composition may really crystallise or unmix. VASP then calculated the cells in r²SCAN at one k-point, without spin. A cell counts as relaxed if no force is over 0.15 eV/Å. A learned potential proposes how the ions follow a strain, and directions in which it slides are pinned. That can leave one cell's modulus a fifth too high. The moduli are Voigt's averages, an upper bound. Neighbours are counted within the mean of their solid-angle shells (but within 0.4 Å of the sum of their covalent radii for a pair of B or P with B, Si, P or Ge), and their means are over the atoms. The mean bond length averages each kind of bond's median. The formation energy is from the elements' crystals and molecules, whose runs had their own cutoff and k-meshes, with no correction.", "check_against_measurements": {"summary": "Against measurements on amorphous metals, this method's mean error, and its root-mean-square error in a change, were: density 3% high and 9% (31 cases); Young's modulus 9% low and 17% (58 cases, and 2 with no value). Over amorphous materials of all sorts, they were 1% high and 2% for 50 bond lengths, and 1% high and 13% for 53 coordination numbers. No formation energy or thermal conductivity was compared. Magnetisations were compared almost only for alloys rich in Fe, Co and Ni. The spins start parallel, so a dilute alloy can keep a moment here and really be no ferromagnet, as Co₄₅Y₅₅ did, with 0.12 T.", "properties": {"density": {"bar": "missed, with an error in a change of 9%, against a bar of 5.5% and 80% for predicting no change", "least_change_taken_as_resolved": "10%"}, "Young's modulus": {"bar": "missed, with an error in a change of 17% (20% among films), against a bar of 11% and 81% for predicting no change", "least_change_taken_as_resolved": "22%"}}}, "caution": "Some of these results are doubtful; see the notes after them.", "atoms_in_the_cell": {"Cu": 67, "Ni": 19, "P": 15}, "density_g_per_cm3": 8.201, "mean_coordination": 11.901, "mean_bond_length_angstrom": 2.52, "formation_energy_ev_per_atom": -0.068, "failures": ["It gave no elastic constants. They came out unstable, which this method's noise can cause."], "structure_from_the_learned_potential": {"cubic_cell_side_angstrom": 10.586, "positions_angstrom": {"Cu": [[6.267, 6.641, 6.207], [9.868, 2.485, 2.088], [9.135, 6.811, 7.544], [6.491, 7.877, 4.057], [2.726, 5.618, 3.981], [8.553, 4.352, 1.323], [1.43, 7.508, 10.218], [6.999, 2.299, 5.512], [8.824, 9.377, 8.278], [0.906, 1.805, 6.429], [4.609, 2.281, 1.522], [0.915, 6.053, 6.349], [0.248, 10.25, 7.163], [10.306, 8.192, 5.779], [0.208, 8.39, 1.487], [6.009, 2.628, 7.796], [3.821, 6.413, 10.396], [0.731, 6.91, 3.772], [8.858, 6.038, 5.311], [1.299, 4.292, 2.113], [3.419, 2.385, 7.554], [9.925, 1.644, 8.566], [6.129, 3.362, 3.198], [2.659, 6.964, 8.176], [8.136, 6.891, 1.276], [8.431, 5.613, 9.692], [2.275, 8.92, 2.91], [2.047, 10.537, 0.593], [9.482, 7.727, 9.94], [9.982, 3.869, 6.26], [3.273, 3.249, 3.44], [6.713, 10.325, 5.054], [2.234, 2.534, 0.802], [7.054, 7.653, 8.433], [2.044, 4.86, 10.349], [2.599, 9.285, 9.013], [5.031, 0.907, 6.283], [2.23, 3.853, 5.807], [2.812, 0.853, 2.821], [4.451, 8.592, 7.013], [0.084, 9.838, 9.837], [3.322, 8.506, 0.736], [4.751, 3.405, 5.522], [1.113, 3.512, 8.149], [5.018, 6.209, 8.243], [7.906, 1.419, 3.328], [0.312, 5.775, 8.919], [0.334, 0.276, 2.372], [0.941, 2.251, 3.944], [6.472, 9.884, 7.483], [0.493, 4.617, 4.311], [3.03, 1.587, 5.163], [10.52, 3.581, 10.46], [6.02, 8.425, 1.179], [0.543, 8.094, 8.04], [5.118, 1.214, 3.788], [8.559, 9.295, 1.013], [3.92, 9.748, 4.725], [4.916, 8.466, 9.402], [7.941, 8.464, 6.096], [10.472, 5.931, 0.847], [3.854, 4.748, 1.654], [2.174, 6.587, 1.754], [6.85, 9.836, 9.917], [2.728, 10.473, 6.858], [2.199, 8.185, 5.901], [1.735, 1.067, 8.869]], "Ni": [[1.3, 10.454, 4.835], [8.763, 3.67, 4.089], [4.306, 7.517, 2.813], [3.647, 5.816, 6.247], [6.183, 4.184, 0.781], [4.313, 3.87, 9.657], [4.475, 0.235, 8.535], [6.512, 0.245, 1.733], [7.929, 3.147, 9.606], [5.135, 5.503, 4.104], [7.571, 4.731, 7.305], [8.607, 0.996, 0.139], [6.062, 1.678, 10.123], [4.487, 10.543, 0.376], [6.215, 6.434, 10.377], [7.386, 5.598, 3.279], [8.97, 7.871, 3.458], [9.248, 10.272, 4.525], [8.485, 0.641, 6.677]], "P": [[9.447, 1.827, 5.101], [6.861, 4.574, 5.199], [7.256, 2.347, 1.326], [4.324, 7.409, 5.0], [7.653, 1.046, 8.641], [9.509, 5.651, 2.971], [0.219, 1.315, 0.286], [0.209, 9.045, 3.707], [3.043, 4.677, 8.031], [4.494, 9.781, 2.401], [3.811, 1.737, 9.902], [5.79, 6.132, 1.924], [6.327, 4.596, 9.161], [7.654, 9.604, 3.111], [9.482, 4.056, 8.377]]}}, "structure_relaxed_by_dft": {"cubic_cell_side_angstrom": 10.573, "positions_angstrom": {"Cu": [[6.244, 6.659, 6.128], [9.875, 2.466, 2.057], [9.237, 6.774, 7.606], [6.427, 7.887, 3.993], [2.708, 5.624, 4.09], [8.434, 4.326, 1.346], [1.445, 7.562, 10.265], [7.001, 2.234, 5.413], [8.882, 9.373, 8.25], [0.924, 1.861, 6.33], [4.447, 2.349, 1.433], [1.074, 6.095, 6.472], [0.303, 10.286, 7.12], [10.296, 8.213, 5.855], [0.095, 8.282, 1.55], [6.045, 2.612, 7.715], [3.743, 6.372, 10.378], [0.601, 6.687, 4.043], [8.845, 5.958, 5.394], [1.082, 4.492, 2.53], [3.475, 2.435, 7.552], [9.942, 1.623, 8.496], [6.108, 3.374, 3.148], [2.807, 7.123, 8.182], [8.152, 6.914, 1.326], [8.391, 5.631, 9.779], [2.257, 8.964, 2.836], [2.179, 0.183, 0.503], [9.535, 7.701, 9.916], [9.24, 3.147, 6.479], [3.367, 3.268, 3.484], [6.744, 10.264, 4.961], [1.903, 2.577, 1.347], [7.096, 7.637, 8.418], [1.974, 4.749, 0.131], [2.631, 9.375, 9.042], [5.072, 0.88, 6.225], [2.408, 3.874, 5.819], [2.883, 0.82, 2.835], [4.534, 8.591, 6.93], [0.108, 9.83, 9.957], [3.337, 8.541, 0.704], [4.81, 3.38, 5.537], [0.997, 3.552, 7.966], [5.093, 6.181, 8.227], [7.866, 1.353, 3.277], [0.614, 5.771, 8.945], [0.407, 0.21, 2.292], [1.079, 2.263, 3.835], [6.547, 9.881, 7.383], [0.278, 4.372, 4.882], [3.064, 1.571, 5.168], [10.362, 3.592, 10.327], [6.024, 8.428, 1.122], [0.636, 8.162, 8.068], [5.178, 1.184, 3.682], [8.549, 9.314, 0.855], [3.92, 9.756, 4.662], [4.919, 8.429, 9.342], [7.951, 8.393, 6.047], [10.413, 5.865, 0.845], [3.842, 4.869, 1.816], [2.09, 6.639, 1.847], [6.817, 9.897, 9.804], [2.767, 10.42, 6.812], [2.214, 8.196, 5.786], [1.733, 1.122, 8.747]], "Ni": [[1.259, 10.451, 4.797], [8.678, 3.607, 4.012], [4.27, 7.452, 2.721], [3.718, 5.863, 6.302], [6.055, 4.152, 0.77], [4.141, 3.869, 9.691], [4.541, 0.242, 8.475], [6.611, 0.234, 1.585], [7.993, 3.231, 9.411], [5.104, 5.466, 4.107], [7.42, 4.858, 7.358], [8.607, 1.112, 0.069], [6.084, 1.774, 10.042], [4.585, 10.54, 0.341], [6.191, 6.404, 10.375], [7.397, 5.636, 3.359], [8.929, 7.783, 3.539], [9.232, 10.174, 4.389], [8.559, 0.653, 6.56]], "P": [[9.623, 1.704, 4.8], [6.849, 4.532, 5.214], [7.219, 2.356, 1.313], [4.3, 7.418, 4.931], [7.688, 1.082, 8.535], [9.515, 5.514, 3.027], [0.236, 1.386, 0.19], [0.261, 8.891, 3.743], [2.896, 4.787, 8.078], [4.515, 9.748, 2.365], [3.795, 1.709, 9.858], [5.848, 6.109, 1.937], [6.212, 4.487, 9.193], [7.669, 9.51, 2.973], [9.489, 4.461, 8.21]]}}, "notes_on_the_results": {"known_limit": "This method's moduli of metallic glasses are probably too high for r²SCAN, because DFT's stresses are taken along the ions' moves that a learned potential proposes. "}, "run_times": ["melt and quench on the learned potential PET-MAD-S 1.6 (with VASP's single points, to correct its pressure), 6 runs (99 to 101 atoms): 4,922 to 6,793 s each on 4 vCPUs (AMD EPYC).", "r²SCAN relaxation in VASP, 6 runs (99 to 101 atoms): 845 to 2,776 s each on 16 vCPUs (AMD EPYC, Intel Xeon).", "r²SCAN elastic constants in VASP, 4 runs (99 to 101 atoms): 977 to 1,622 s each on 16 vCPUs (AMD EPYC, Intel Xeon).", "r²SCAN elastic constants in VASP, with no result, 2 runs: 1,046 to 1,901 s each on 16 vCPUs (AMD EPYC, Intel Xeon)."]}